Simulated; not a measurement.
{"formula": "C16H16O5S", "space_group": "P-1", "property": "self-trapping of a carrier as a small polaron", "of": {"carrier": "electron"}, "method": {"name": "r²SCAN+rVV10 supercell at one k-point, searched from several distortions in PBEsol, with the carrier's self-interaction avoided by taking its energy from an orbital of the distorted, neutral cell and its forces from a run with a twentieth of it", "program": "VASP 6.6.1, with our DFT code for the permittivities", "known_error": "In 34 cases in oxides and halides, of which only three were free holes, it agreed with measurement on whether a carrier traps itself."}, "notes": ["A starting distortion around a single atom was calculated for C, and for no other element.", "Only a few of the crystal's bonds and sites were distorted, so a trap elsewhere isn't ruled out.", "The remaining notes are on the crystal's structure and ground state.", "In a crystal of molecules, the gap in r²SCAN+rVV10 was typically 35 to 45% narrower than by G₀W₀ in our tests."], "structure": {"cell": {"a": 8.413, "b": 9.443, "c": 9.797, "alpha": 75.25, "beta": 84.42, "gamma": 70.13}, "sites": [["C", "2i", 0.0126, 0.0578, 0.2875], ["C", "2i", 0.0385, 0.0155, 0.797], ["C", "2i", 0.0293, 0.5796, 0.1916], ["C", "2i", 0.046, 0.7752, 0.5426], ["C", "2i", 0.1036, 0.8525, 0.6301], ["C", "2i", 0.1597, 0.503, 0.0946], ["C", "2i", 0.2089, 1.0005, 0.7985], ["C", "2i", 0.2156, 0.3415, 0.1167], ["C", "2i", 0.2288, 0.5889, 0.9824], ["C", "2i", 0.2756, 0.8398, 0.6318], ["C", "2i", 0.3275, 0.9141, 0.7166], ["C", "2i", 0.3356, 0.2666, 0.0288], ["C", "2i", 0.3502, 0.5158, 0.8937], ["C", "2i", 0.364, 0.3372, 0.5735], ["C", "2i", 0.4017, 0.3555, 0.917], ["C", "2i", 0.4426, 0.2631, 0.4539], ["H", "2i", -0.0347, 0.701, 0.1424], ["H", "2i", 0.0538, 0.9164, 0.1398], ["H", "2i", 0.0648, 0.4791, 0.7786], ["H", "2i", 0.0878, 0.5752, 0.2883], ["H", "2i", 0.1451, 0.0449, 0.2928], ["H", "2i", 0.1412, 0.7183, 0.4706], ["H", "2i", 0.1639, 0.2746, 0.2051], ["H", "2i", 0.1883, 0.7142, 0.9641], ["H", "2i", 0.2519, 0.0557, 0.865], ["H", "2i", 0.2286, 0.3563, 0.5776], ["H", "2i", 0.3772, 0.1414, 0.0466], ["H", "2i", 0.4068, 0.5815, 0.8085], ["H", "2i", 0.3802, 0.3348, 0.3548], ["H", "2i", 0.3899, 0.4449, 0.5645], ["H", "2i", 0.4283, 0.1488, 0.474], ["H", "2i", 0.459, 0.9038, 0.721], ["O", "2i", 0.0983, 0.2287, 0.453], ["O", "2i", 0.3536, 0.888, 0.1215], ["O", "2i", 0.3711, 0.632, 0.2823], ["O", "2i", 0.3827, 0.7495, 0.5522], ["O", "2i", 0.4342, 0.2263, 0.7038], ["S", "2i", 0.4522, 0.7371, 0.1983]], "relaxed_in": "r²SCAN+rVV10", "starting_structure": "a measured one from the Crystallography Open Database"}, "values": {"trapping_energy_eV": 0.0}, "ground_state": {"method": "r²SCAN+rVV10", "program": "our DFT code", "energy_above_hull_meV_per_atom": 226, "magnetic_order": "none"}, "notes_on_the_results": {"notes": ["The supercell has 76 atoms, and its images lie 8.4 Å apart. In that cell, at one mean-value k-point, away from Γ, VASP relaxed three starting distortions with PBEsol, in which none bound the electron, and then the likeliest of them with r²SCAN+rVV10. In r²SCAN+rVV10, at that k-point, the undistorted cell's lowest empty orbital is 67% on C and 31% on O, counting only what lies within spheres about the atoms, which would miss much of it if it is s-like.", "No self-trapped electron was found. From the likeliest starting structure it spread too far to count as localised in both functionals, even when the forces that it exerts on the atoms were artificially increased. So the trapping energy is given as 0. A large polaron, wider than the cell, isn't ruled out."]}, "run_times": {"this_property": ["Our DFT code, r²SCAN single point, 2 runs (76 atoms): 13 s (18 k-points) and 48 s (64 k-points) on 16 vCPUs (Intel Xeon).", "Our DFT code, r²SCAN single point with band energies, 2 runs (76 atoms, 18 k-points): 34 s (bands at 52 k-points) and 53 s (bands at 68 k-points) on 16 vCPUs (Intel Xeon).", "Our DFT code, r²SCAN DFPT Γ-point phonons, permittivity and Born charges with their ground state (76 atoms, 24 k-points, further k-points of its own for the field's response): 7.8 min on 16 vCPUs (Intel Xeon).", "pydefect, finite-size charge corrections: 3 s on 4 vCPUs (AMD EPYC)."]}}